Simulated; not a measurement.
{"formula": "Ca3Ga3SbSi2O14", "space_group": "P321", "property": "electric field gradients and quadrupole couplings", "method": {"name": "r²SCAN", "program": "dft", "known_error": "In our tests on 74 crystals, 83 quadrupole couplings of various elements lay typically 10% from the measured ones, and within 25% four times in five, though small ones can be far off."}, "notes": ["The gradients are for atoms at rest. Vzz is the tensor's principal value of largest size. A coupling is the size of eQVzz/h, for the isotope's tabulated quadrupole moment Q (Stone, IAEA, INDC(NDS)-0833, 2021). A site's number counts its element's sites in the structure's order.", "Spin–orbit coupling is left out, which can move the gradients at and beside Sb. In our tests it moved some heavy elements' by next to nothing, and Bi's in Bi₂Se₃ by over half.", "The remaining notes are on the crystal's structure and ground state.", "The gap in r²SCAN is typically 20 to 30% too narrow, by our tests."], "caution": "Some of these results are doubtful; see the notes after them.", "values": {"sites": {"Ca": {"Vzz_1e21_V_per_m2": -1.81, "asymmetry": 0.43, "isotope": "43Ca", "quadrupole_coupling_size_MHz": 1.78, "highest_NQR_line_MHz": 0.375}, "Ga": {"Vzz_1e21_V_per_m2": -5.81, "asymmetry": 0.3, "isotope": "69Ga", "quadrupole_coupling_size_MHz": 24.0, "highest_NQR_line_MHz": 12.2}, "Sb": {"Vzz_1e21_V_per_m2": -3.75, "asymmetry": 0.0, "Vzz_axis": "along c", "isotope": "121Sb", "quadrupole_coupling_size_MHz": 49.2, "highest_NQR_line_MHz": 14.8}, "Si": {"Vzz_1e21_V_per_m2": -2.84, "asymmetry": 0.0}, "O1": {"Vzz_1e21_V_per_m2": 3.46, "asymmetry": 0.0, "isotope": "17O", "quadrupole_coupling_size_MHz": 2.14, "highest_NQR_line_MHz": 0.643}, "O2": {"Vzz_1e21_V_per_m2": 7.72, "asymmetry": 0.9, "isotope": "17O", "quadrupole_coupling_size_MHz": 4.78, "highest_NQR_line_MHz": 1.28}, "O3": {"Vzz_1e21_V_per_m2": 5.57, "asymmetry": 0.67, "isotope": "17O", "quadrupole_coupling_size_MHz": 3.45, "highest_NQR_line_MHz": 0.964}}}, "structure": {"cell": {"a": 8.099, "c": 4.994}, "sites": [["Ca", "3e", 0.4265, 0, 0], ["Ga", "3f", 0.7467, 0, 0.5], ["Sb", "1a", 0, 0, 0], ["Si", "2d", "1/3", "2/3", 0.4512], ["O", "2d", "1/3", "2/3", 0.7712], ["O", "6g", 0.0857, 0.2256, 0.7661], ["O", "6g", 0.156, 0.68, 0.3128]], "relaxed_in": "r²SCAN", "starting_structure": "a calculated one from the Materials Cloud three-dimensional crystals database, as copied in the data set Massive Atomic Diversity"}, "ground_state": {"method": "r²SCAN", "program": "dft", "energy_above_hull_meV_per_atom": 0, "magnetic_order": "none"}, "notes_on_the_results": {"notes": ["By Löwdin's projections, Sb's p orbital along the axis of Vzz holds 0.59 electrons, and the two across it 0.58 each on average. These counts move charge from anions to cations, so they compare only between sites with like neighbours, and to about 0.03 electron. So small an imbalance says little about the gradient.", "Where the asymmetry is near 1, Vzz's sign and axis say little."]}, "run_times": {"this_property": ["r²SCAN single point with electric field gradients (23 atoms, 180 k-points): 18 s on 4 vCPUs (AMD EPYC).", "r²SCAN single point (23 atoms, 180 k-points): 27 s on 4 vCPUs (AMD EPYC).", "Together these used 3.0 vCPU-minutes."]}}